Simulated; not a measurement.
{"what": "The least recoil energy that knocks Al off a surface, as in sputtering and in the ion step of plasma atomic layer etching", "surface": "bare Al(100), then modified (added F: 16 in the cell, or 12.6 per nm²)", "kick": "It's given to the Al atom, along the outward normal.", "series": "Other records change the material, its ending, the modifier, its coverage, the kicked atoms or the angle.", "method": "Born–Oppenheimer molecular dynamics in plane-wave PAW DFT, with r²SCAN in VASP, a cutoff of 400 eV and no dipole correction. It has a shifted 2×2 mesh, Gaussian smearing of 0.2 eV, whose free energy it follows, and the PAW files Al and F.", "search": "The kicked atoms are given one common velocity, and the rest start still, at 0 K. Velocity Verlet moves them on VASP's forces, with no thermostat and a time step that keeps each move under about 0.1 Å. As bonds stretch, the electrons are solved again from spin-polarised starts, and a lower state is taken. A trial near the threshold then goes back to about where that state became the lower. The energy that it still gains is added to the outward motion of the kicked atoms and their ligands. A trial ends once the leading atom has turned back, or has come clear, with whatever it carries, by 2.5 Å more than the covalent radii's sum and at least 4 Å, or by 0.8 Å less once it's over the whole slab and pulled by under 0.2 eV/Å. One that does neither in 1.6 ps or 700 steps, or that nears the slab's next image, counts as not leaving. One that is clear counts as leaving if it has energy to spare. That is its kinetic energy along the normal, less the binding that remains and the numerical drift of the total energy, of which a hot molecule, or one with atoms that weren't kicked, is charged only its rise's share. The binding comes from the slab and the fragment calculated apart, each neutral and as it stands. Kicks are tried until one that takes it off and one that doesn't lie within 6%. That assumes that a stronger kick never does less, which can fail where the atom runs into others or can take them with it. Where that seemed likely, a weaker kick was tried too.", "limits": "This is one site and one direction, and counts only the first flight. What leaves is taken to be neutral, and the electrons stay in their lowest state that was found. Their total spin is free to change, which a real flight may be too quick for, and would then cost more. There are no vibrations, which would spread the threshold, and no spin–orbit coupling, which would lower it for a heavy open-shell atom. It isn't the ion energy at which sputtering begins, since an ion passes on only part of its energy, and that has to be turned outwards.", "check_against_measurements": "Three thresholds in r²SCAN were checked against electron-beam damage. A threshold's largest part is the energy to free an atom, which was checked by 24 elements' cohesive energies, without zero-point or spin–orbit terms. In r²SCAN those are a mean of 0.36 eV (6%) off, and the differences between elements 0.51 eV (25%), of which 94% have the right sign. The three thresholds meet the marks that were set beforehand, but those differences miss theirs, of 20%, so a comparison between elemental solids is rough. Al's own cohesive energy is 3.61 eV, 6.5% over the measured one (Kittel, 2005). Its bonds to other elements weren't checked.", "slab": "Al₈₀F₁₆, over 127 Å². The slab was cut from the bulk crystal, with 5 atomic layers. The lowest 2 are held at the bulk's places. The modified layer is the lowest, in r²SCAN+rVV10 in our DFT code, of those that learned potentials proposed after 30,862 trial structures. A plasma leaves a layer that is less ordered, and often thicker. Its lattice is r²SCAN+rVV10's, from our DFT code. Its free atoms were relaxed in r²SCAN in VASP, to a largest force of 0.04 eV/Å.", "threshold_in_r²SCAN": {"eV": 12.8, "between_eV": [12.43, 13.11], "found": "as the middle of those two kicks, to within 2.7%", "the_Al_leaves_just_above_it_as": "Al", "ratio_to_the_frozen_removal_energy": 1.0}, "the_kicked_atoms": {"about": "In r²SCAN, before the kick. Bonds are judged by distance, up to 1.25 times the covalent radii's sum, but none is counted between a compound's cations, and only one for an H on a non-metal. Bader's charges scatter by about 0.1 e between like atoms.", "kicked_mass_Da": 27.0, "depth_of_the_Al_under_the_highest_atom_Å": 1.16, "bonds_to_the_rest_Å": {"Al–F": [1.82, 1.82, 1.82, 1.82, 1.83, 1.83], "Al–Al": [2.82, 2.82]}, "in_the_way": "Going straight, a kicked Al would pass 1.41 Å from F 46. They're 1.82 Å apart at rest, and their covalent radii sum to 1.78. So it probably has to squeeze past, and the threshold may not be a measure of its bonds alone.", "Bader_charges_e": {"the_kicked_Al": 2.56, "mean_of_the_atoms_that_hold_it": {"Al": 2.56, "F": -0.89}}}, "frozen_removal_energy": {"about": "The energy to take the kicked atoms far away with every atom frozen, theirs and the slab's, as single points on the r²SCAN structure. The slab and the free atoms are each neutral, and each the lowest that a few starting spins led to. The other methods start from r²SCAN's electronic states, and only rVV10 has long-range dispersion. Nothing relaxes, so it's more than a desorption energy.", "eV": {"r²SCAN": 12.72, "r²SCAN+rVV10": 12.9, "PBEsol": 12.16, "RPBE": 10.62}, "the_methods": "agree that it costs energy", "spread_eV": 2.28, "spread_%_of_r²SCAN's": 17.9, "moments_in_r²SCAN_μB": {"free Al": 1, "the slab that is left": 0.0}}, "trials_in_r²SCAN": [{"kick_eV": 12.43, "outcome": "the Al turned back", "after_fs": 246, "steps_calculated": 99, "highest_rise_Å": 5.37, "gained_by_changes_of_spin_state_eV": 0.08, "drift_of_the_total_energy_%_of_the_kick": -2.7}, {"kick_eV": 13.11, "outcome": "Al leaves", "after_fs": 147, "steps_calculated": 72, "highest_rise_Å": 5.87, "kinetic_energy_along_the_normal_eV": 0.52, "binding_that_remains_eV": 0.56, "spare_eV": 0.09, "gained_by_changes_of_spin_state_eV": 0.08, "drift_of_the_total_energy_%_of_the_kick": -1.0}, {"kick_eV": 14.36, "outcome": "Al leaves", "after_fs": 106, "steps_calculated": 67, "highest_rise_Å": 5.71, "kinetic_energy_along_the_normal_eV": 1.81, "binding_that_remains_eV": 0.44, "spare_eV": 1.35, "gained_by_changes_of_spin_state_eV": 0.09, "drift_of_the_total_energy_%_of_the_kick": 0.2}, {"kick_eV": 18.11, "outcome": "Al leaves", "after_fs": 74, "steps_calculated": 68, "highest_rise_Å": 5.64, "kinetic_energy_along_the_normal_eV": 5.68, "binding_that_remains_eV": 1.09, "spare_eV": 4.57, "gained_by_changes_of_spin_state_eV": 0.15, "drift_of_the_total_energy_%_of_the_kick": 0.1}], "the_slowest_flight_that_left": {"about": "In r²SCAN, after the kick of 13.11 eV. The rise, the kinetic energy and the pull are along the normal, for the centre of mass of the kicked atoms with any ligands that hung on them, less any that have broken away. Their moment is that within the PAW spheres, which hold only part of it.", "columns": ["fs", "rise_Å", "kinetic_energy_eV", "the_cell's_potential_energy_eV", "pull_back_eV_per_Å", "moment_μB"], "rows": [[5.74, 0.54, 10.43, 2.56, 9.52, 0.0], [12.86, 1.06, 5.57, 5.05, 5.92, 0.0], [20.32, 1.51, 4.56, 4.67, 1.67, 0.24], [30.25, 2.04, 3.7, 6.21, 0.7, 0.0], [40.91, 2.58, 3.41, 6.62, 0.68, 0.0], [50.21, 3.03, 3.07, 8.23, 0.86, 0.0], [62.16, 3.56, 2.52, 7.47, 1.22, 0.0], [73.31, 4.01, 1.91, 8.87, 1.5, 0.0], [89.49, 4.54, 1.16, 8.62, 1.07, 0.0], [108.47, 5.03, 0.83, 8.62, 0.43, 0.08], [131.36, 5.55, 0.61, 9.81, 0.37, 0.08]], "hardest_pull_eV_per_Å": 10.45, "at_a_rise_of_Å": 0.71, "as_Al_comes_clear": {"angle_from_the_normal_deg": 0, "kinetic_energy_of_its_sideways_motion_eV": 0.0, "kinetic_energy_of_the_slab_eV": 2.13, "largest_move_of_an_atom_of_the_slab_Å": 1.2}}, "least_energy_of_a_particle_that_could_give_the_kick": {"about": "By the kinematics of one elastic head-on collision, from the r²SCAN threshold. They hold only for one direct hit from behind the atom, as by an electron that has crossed a thin foil, and aren't thresholds for a plasma's ions.", "an_ion_eV": {"He": 28.4, "Ne": 13.0, "Ar": 13.3, "Kr": 17.3, "Xe": 22.6}, "an_electron_keV": 138.0}, "tests_of_the_method": {"The frozen removal energy in r²SCAN on a Γ-centred 3×3 mesh": {"eV": 12.59, "difference_eV": -0.13, "difference_%": -1.0}}, "structure": {"about": "In Å, with atoms counted from 0.", "cell": [[11.281, 0.0, 0.0], [0.0, 11.281, 0.0], [0.0, 0.0, 24.8]], "symbols": ["Al", "Al", "Al", "Al", "Al", "Al", "Al", "Al", "Al", "Al", "Al", "Al", "Al", "Al", "Al", "Al", "Al", "Al", "Al", "Al", "Al", "Al", "Al", "Al", "Al", "Al", "Al", "Al", "Al", "Al", "Al", "Al", "Al", "Al", "Al", "Al", "Al", "Al", "Al", "Al", "Al", "Al", "Al", "Al", "F", "F", "F", "Al", "Al", "Al", "Al", "Al", "Al", "Al", "Al", "Al", "Al", "Al", "Al", "F", "F", "F", "F", "Al", "Al", "Al", "Al", "Al", "Al", "Al", "Al", "Al", "Al", "Al", "Al", "F", "F", "F", "F", "Al", "Al", "Al", "Al", "Al", "Al", "Al", "Al", "Al", "Al", "Al", "Al", "F", "F", "F", "F", "F"], "positions": [[1.41, 1.41, 2.0], [1.41, 4.23, 2.0], [1.41, 7.051, 2.0], [1.41, 9.871, 2.0], [4.23, 1.41, 2.0], [4.23, 4.23, 2.0], [4.23, 7.051, 2.0], [4.23, 9.871, 2.0], [7.051, 1.41, 2.0], [7.051, 4.23, 2.0], [7.051, 7.051, 2.0], [7.051, 9.871, 2.0], [9.871, 1.41, 2.0], [9.871, 4.23, 2.0], [9.871, 7.051, 2.0], [9.871, 9.871, 2.0], [2.82, 2.82, 3.994], [2.82, 5.64, 3.994], [2.82, 8.461, 3.994], [2.82, 0.0, 3.994], [5.64, 2.82, 3.994], [5.64, 5.64, 3.994], [5.64, 8.461, 3.994], [5.64, 0.0, 3.994], [8.461, 2.82, 3.994], [8.461, 5.64, 3.994], [8.461, 8.461, 3.994], [8.461, 0.0, 3.994], [0.0, 2.82, 3.994], [0.0, 5.64, 3.994], [0.0, 8.461, 3.994], [0.0, 0.0, 3.994], [4.23, 4.229, 6.032], [7.055, 4.23, 6.079], [9.871, 4.229, 6.133], [1.405, 4.23, 6.079], [5.585, 5.639, 8.051], [8.374, 11.279, 8.134], [0.087, 5.639, 8.134], [2.875, -0.001, 8.051], [4.233, 2.819, 10.457], [6.754, 7.048, 10.204], [-1.409, 4.227, 11.76], [1.712, 7.048, 10.204], [-3.224, 4.228, 11.597], [-1.409, 5.638, 10.597], [-1.408, 2.818, 12.917], [4.23, 7.049, 6.032], [7.055, 7.05, 6.079], [9.871, 7.049, 6.133], [1.405, 7.05, 6.079], [5.585, 8.459, 8.051], [8.374, 14.099, 8.134], [0.087, 8.459, 8.134], [2.875, 2.819, 8.052], [4.233, 5.639, 10.457], [6.753, 9.868, 10.204], [-1.409, 7.048, 11.76], [1.712, 9.868, 10.204], [-3.225, 7.048, 11.597], [-1.409, 8.458, 10.597], [0.407, 7.048, 11.595], [-1.408, 5.638, 12.917], [4.23, 9.869, 6.032], [7.055, 9.87, 6.079], [9.871, 9.87, 6.133], [1.405, 9.87, 6.079], [5.585, 11.28, 8.051], [8.374, 16.919, 8.134], [0.087, 11.279, 8.134], [2.875, 5.639, 8.052], [4.233, 8.459, 10.457], [6.754, 12.689, 10.204], [-1.409, 9.868, 11.76], [1.712, 12.689, 10.204], [-3.225, 9.868, 11.597], [-1.409, 11.278, 10.597], [0.407, 9.868, 11.595], [-1.408, 8.459, 12.917], [4.23, 12.689, 6.032], [7.055, 12.69, 6.079], [9.871, 12.69, 6.133], [1.405, 12.69, 6.079], [5.585, 14.1, 8.051], [8.374, 19.74, 8.134], [0.087, 14.099, 8.134], [2.875, 8.459, 8.052], [4.233, 11.279, 10.457], [6.754, 15.509, 10.204], [-1.409, 12.688, 11.76], [1.712, 15.509, 10.204], [-3.224, 12.688, 11.597], [-1.409, 14.098, 10.597], [0.407, 12.689, 11.595], [-1.408, 11.279, 12.917], [0.407, 4.228, 11.595]], "held_atoms": [0, 1, 2, 3, 4, 5, 6, 7, 8, 9, 10, 11, 12, 13, 14, 15, 16, 17, 18, 19, 20, 21, 22, 23, 24, 25, 26, 27, 28, 29, 30, 31], "kicked_atoms": [42], "direction_of_the_kick": [0, 0, 1], "moves_of_over_0.2_Å_by_the_end_of_the_trial_at_13.11_eV": {"Al 33": [0.09, 0.0, 0.21], "Al 35": [-0.08, 0.0, 0.21], "Al 38": [-0.07, 0.0, 0.29], "Al 41": [0.17, -0.03, 0.25], "Al 42": [-0.01, 0.0, 5.87], "Al 43": [-0.17, -0.03, 0.25], "F 44": [-1.06, 0.01, 0.46], "F 45": [0.0, -0.16, 0.24], "F 46": [0.0, 0.01, 0.63], "Al 52": [0.08, 0.0, 0.29], "Al 57": [0.0, -0.51, 0.47], "F 59": [0.0, 0.01, 0.41], "F 60": [0.0, 0.11, -0.7], "F 61": [0.0, 0.01, 0.41], "F 62": [0.0, 0.0, 0.65], "Al 68": [0.08, 0.0, 0.29], "Al 72": [0.17, 0.04, 0.26], "Al 73": [0.0, 0.0, -0.24], "Al 74": [-0.18, 0.04, 0.26], "F 75": [0.0, 0.0, -0.25], "F 76": [0.0, -0.12, -0.71], "F 77": [0.0, 0.0, -0.25], "F 78": [0.0, -0.05, -0.38], "Al 85": [-0.08, 0.0, 0.29], "Al 88": [0.1, 0.0, 0.34], "Al 89": [0.0, 0.5, 0.47], "Al 90": [-0.09, 0.0, 0.33], "F 91": [0.01, -0.02, 0.41], "F 92": [0.0, 0.15, 0.23], "F 93": [0.0, -0.02, 0.41], "F 94": [0.0, 0.04, -0.38], "F 95": [1.11, 0.01, 0.45]}}, "run_times": ["r²SCAN relaxation in VASP (96 atoms): 2,251 s on 32 vCPUs (AMD EPYC).", "single point in VASP (r²SCAN), 7 runs (95 to 96 atoms): 246 to 977 s each on 32 vCPUs (AMD EPYC, Intel Xeon).", "single points of a free atom or molecule in VASP, in several spin states (r²SCAN) (1 atoms): 30 s on 16 vCPUs (AMD EPYC).", "a leg of a r²SCAN trajectory in VASP, 14 runs (96 atoms): 2,012 to 10,598 s each on 32 vCPUs (AMD EPYC, Intel Xeon).", "single points in VASP (r²SCAN, r²SCAN+rVV10, PBEsol, RPBE), 2 runs (95 to 96 atoms): 290 to 618 s each on 32 vCPUs (AMD EPYC, Intel Xeon).", "single points of a free atom or molecule in VASP, in several spin states (r²SCAN, r²SCAN+rVV10, PBEsol, RPBE) (1 atoms): 40 s on 16 vCPUs (AMD EPYC).", "r²SCAN single point in VASP, with Bader's charges by critic2 (96 atoms): 252 s on 32 vCPUs (AMD EPYC)."]}